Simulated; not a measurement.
{"formula": "Na2BiF6", "space_group": "P4_2/mnm", "property": "magnetic ground state among collinear orders", "method": {"name": "r²SCAN", "program": "dft", "known_error": "On insulators without a U in our tests, it told rightly whether a magnet has a net moment or is an antiferromagnet in 124 of 135, missed measured ordered moments by 0.4 μB on average, and gave an order to 9 of 22 that really have none. Its competing phases and elements may have used any of our builds. Put on one zero, their energies agreed within 0.13 meV per atom in nine of ten, but about one magnetic run in fifty ended in another state."}, "notes": ["The moments are spins alone, and a site's is that within a sphere whose radius is about 0.4 of its atom's shortest bond.", "A label such as F1 counts that element's sites, in the structure's order.", "The values leave out spin–orbit coupling."], "caution": "Some of these results are doubtful; see the notes after them.", "values": {"magnetic_order": "antiferromagnetic", "kind_of_order_is_decided_in_this_method": true, "net_moment_μB_per_formula_unit": 0.0, "site_moments_μB": {"Bi": [0.14, -0.14], "F1": [0.11, -0.11], "F2": [0.12, -0.12]}, "list_of_orders": [{"order": "the ground state's order (spins opposed in all of the F1–F1 pairs at 3.02 Å, half of the F1–F2 pairs at 3.16 Å, half of the F2–F2 pairs at 3.31 Å and none at 7.20 Å)", "energy_meV_per_magnetic_atom": -1.1}, {"order": "spins opposed in none of the F1–F1 pairs at 3.02 Å, all of the F1–F2 pairs at 3.16 Å, half of the F2–F2 pairs at 3.31 Å and all at 7.20 Å", "energy_meV_per_magnetic_atom": -0.7}, {"order": "spins opposed in none of the F1–F1 pairs at 3.02 Å, all of the F1–F2 pairs at 3.16 Å, half of the F2–F2 pairs at 3.31 Å and none at 7.20 Å", "energy_meV_per_magnetic_atom": -0.7}, {"order": "parallel spins", "energy_meV_per_magnetic_atom": 0}]}, "structure": {"cell": {"a": 5.161, "c": 10.442}, "sites": [["Na", "4e", 0, 0, 0.3349], ["Bi", "2a", 0, 0, 0], ["F", "4f", 0.2933, 0.2933, 0], ["F", "8j", 0.3086, 0.3086, 0.3449]], "relaxed_in": "r²SCAN", "starting_structure": "a calculated one from the Open Quantum Materials Database"}, "ground_state": {"method": "r²SCAN", "program": "dft", "energy_above_hull_meV_per_atom": 60}, "notes_on_the_results": {"notes": ["By their coarse meshes of k-points, the list's energies can be several meV off.", "Spins are parallel out to 2.79 Å, and opposed in all of the F1–F1 pairs at 3.02 Å and in none of the F1–F2 pairs at 3.03 Å. Each spin is spread over several atoms or lies between them. The spin density's absolute value adds up to 1.08 μB per formula unit, and the moments within atomic spheres, without their signs, to 0.85. The state that counts as parallel spins has a net moment of 1.00 μB per formula unit.", "This is the lowest state found from 12 collinear starts. The list's distances and energies, per Bi or F atom, are from rougher runs with fewer k-points, on the structure relaxed from parallel spins. With the full k-points, and relaxed only where that promised a gain, this state lies 1.1 meV per Bi or F atom below parallel spins. Relaxing this order promised next to no gain, so its structure is the one to which the parallel start relaxed. The list leaves out the starts that lost their opposed spins, or that were compared only on other k-points, and some higher states.", "The ground state's band edges weren't searched for again with spin–orbit coupling, so its gap with that may be too wide.", "Where a spin is spread over several atoms, as here, the gap in r²SCAN was typically about half of HSE06's in our tests.", "By the formula's charges, its Bi has a partly filled s shell, so in the real crystal those ions may split into two valences, and have no moments. In our tests the lowest forms of BaBiO₃, SrBiO₃ and BiO₂ had two Bi sites and no moments."]}}